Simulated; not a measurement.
{"formula": "KAg2IBr8", "space_group": "P-1", "property": "orbital make-up of the electronic states", "method": {"name": "r²SCAN+rVV10, with Löwdin's projections of the states", "program": "our DFT code", "known_error": "In our tests on 61 crystals, our DFT code and VASP agreed within 0.05 eV on a centre and 1 point on a share nine times in ten, but another choice of orbitals often changes a share by 10 to 60% of itself, and typically moves a centre by 0.1 eV, or by 0.3 for an early metal's d and 0.7 for a metal's p."}, "notes": ["Our DFT code projects the states on free atoms' orbitals, made orthogonal by Löwdin's method, and our own script averages over energy, so counts and shares are approximate.", "A shell's centre is the mean energy of the middle 80% of its filled states, over all its element's atoms, and its marks are the means around their 10% and 90% points. Its count includes its share of the bonds, so a formally empty shell has one too.", "Energies are from the valence-band top, and states are counted down to −12 eV, or −17 for K 3p, I 5p and Br 4p. A shell may have gaps between its marks, so its centre is a mean and needn't be a level. Weight in a distant band can pull a mark far out, and the centre too.", "The shares of the highest filled and the lowest empty state are means over any states that are degenerate with them. Those within 0.3 eV can differ, since a flatter band nearby can outweigh that state.", "The rest of the states lies in shells that aren't named, such as most elements' outer s, or in no orbital, as between the atoms. Most metals' empty p shells aren't projected on, so their neighbours' counts and shares take in part of that weight.", "These states are calculated without spin–orbit coupling, which would split Br 4p and I 5p.", "The remaining notes are on the crystal's structure and ground state.", "r²SCAN+rVV10 can choose the wrong magnetic order, or give one to a crystal that really has none."], "caution": "The crystal's structure or ground state is in some doubt; see the notes after the results.", "values": {"filled_shells": {"K 3p": {"electrons_per_atom": 6.0, "centre_eV": -12.45, "lower_mark_eV": -12.6, "upper_mark_eV": -12.4}, "Ag 4d": {"electrons_per_atom": 9.7, "centre_eV": -3.33, "lower_mark_eV": -4.5, "upper_mark_eV": -1.6}, "I 5p": {"electrons_per_atom": 4.2, "centre_eV": null, "lower_mark_eV": null, "upper_mark_eV": -0.9}, "Br 4p": {"electrons_per_atom": 5.4, "centre_eV": -2.1, "lower_mark_eV": -4.4, "upper_mark_eV": -0.8}}, "shares_within_0.3_eV_of_the_valence_band_top_percent": {"Br 4p": 76, "Ag 4d": 19, "I 5p": 4, "the rest": 1}, "shares_within_0.3_eV_of_the_conduction_band_bottom_percent": {"Br 4p": 73, "Ag 4d": 24, "I 5p": 1, "the rest": 2}, "shares_of_the_highest_filled_state_percent": {"Br 4p": 74, "Ag 4d": 25, "the rest": 1}, "shares_of_the_lowest_empty_state_percent": {"Br 4p": 72, "Ag 4d": 25, "I 5p": 1, "the rest": 2}}, "structure": {"cell": {"a": 6.036, "b": 8.13, "c": 8.281, "alpha": 90.85, "beta": 94.25, "gamma": 109.32}, "sites": [["K", "1a", 0, 0, 0], ["Ag", "2i", 0.0028, 0.2506, 0.5007], ["I", "1c", 0, 0.5, 0], ["Br", "2i", 0.2625, 0.3445, 0.8451], ["Br", "2i", 0.2724, 0.5679, 0.4368], ["Br", "2i", 0.2508, 0.058, 0.4008], ["Br", "2i", 0.2792, 0.7854, 0.8596]], "relaxed_in": "r²SCAN+rVV10", "starting_structure": "a calculated one from the Alexandria database"}, "ground_state": {"method": "r²SCAN+rVV10", "program": "our DFT code", "energy_above_hull_meV_per_atom": 70, "magnetic_order": "antiferromagnetic"}, "notes_on_the_results": {"notes": ["Part of I 5p lies far down, among the s bands, which pull its lower mark down to −7.4 eV, and can pull its centre too, which comes out at −4.10 eV, so neither is given as a value.", "The highest energy at which K 3p holds most of the states is −12.31 eV, and the next band begins 6.85 eV above that.", "The remaining notes are on the crystal's structure and ground state.", "The crystal's relaxation moved far from the starting structure.", "In r²SCAN+rVV10, a gap as narrow as this crystal's is often half the real one, or less."]}, "run_times": {"this_property": ["Our DFT code, r²SCAN+rVV10 single point with density of states (24 atoms, 48 k-points, 288-point k-mesh for the density of states, spin-polarised): 9.1 min on 16 vCPUs (Intel Xeon)."]}}